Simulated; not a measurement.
{"formula": "Ag2HgSiTe4", "space_group": "I-42m", "property": "second-order optical susceptibility", "method": {"name": "r²SCAN perturbation theory to third order, for the electrons at low frequency with the ions held, on the structure from r²SCAN+rVV10", "program": "The DFT code, with our own scripts for the figures over directions", "known_error": "The error of these figures isn't known, since our tests against measurement counted no such run."}, "notes": ["The response has local fields but no excitons, and keeps r²SCAN's own gap, which is about 0.2 eV on its k-mesh, though a mesh can miss the band edges.", "A direction in square brackets is a lattice vector's.", "The remaining notes are on the crystal's structure and ground state.", "r²SCAN+rVV10 puts Cu's and Ag's filled d levels too high, so such a compound's gap is typically 0.6 to 1.1 eV too narrow, and can close.", "With spin–orbit coupling a gap in r²SCAN+rVV10 is usually too narrow, so it needn't be nearer the real one than the gap without."], "caution": "Some of these results are doubtful; see the notes after them.", "values": {"powder_d_pm_per_V": null, "largest_d_with_pump_and_harmonic_polarised_alike_pm_per_V": null}, "structure": {"cell": {"a": 6.278, "c": 12.58}, "sites": [["Ag", "4d", 0, 0.5, 0.25], ["Hg", "2a", 0, 0, 0], ["Si", "2b", 0, 0, 0.5], ["Te", "8i", 0.2271, 0.2271, 0.378]], "relaxed_in": "r²SCAN+rVV10", "starting_structure": "a calculated one, made by putting other elements into a structure from the Materials Project or the Crystallography Open Database and relaxing it with the learned potential PET-OMat"}, "ground_state": {"method": "r²SCAN+rVV10", "program": "dft", "energy_above_hull_meV_per_atom": 15, "magnetic_order": "none"}, "notes_on_the_results": {"notes": ["This run failed a check, so its figures are only in these notes, as calculated, and aren't given as values. In r²SCAN+rVV10 the gap is only 0.23 eV, under our limit of 0.3 eV, below which a response of third order may be far off. In r²SCAN+rVV10 the least direct gap is only 0.23 eV, under our limit of 0.7 eV, below which a response of third order depends strongly on the gap, and may not be converged.", "d = χ⁽²⁾/2 in pm/V, with x, y and z along a, b and c: d₁₄ = −419, and symmetry gives the rest.", "Kurtz and Perry's root mean square over orientations, as for a powder, is 354 pm/V. With the pump and its harmonic polarised alike, d reaches 484 pm/V, along [221].", "The electrons' refractive index at low frequency is 3.563 for light polarised across c and 3.388 along it. Miller's ratio, the powder's d over the cube of the mean susceptibility of 11.3, is 0.246 pm/V. The run bounds its own numerical error at 0.30 pm/V in an entry of d.", "Spin–orbit coupling, which this response leaves out, closes the crystal's calculated gap, and if it closes the real one these values don't hold."]}, "run_times": {"this_property": ["r²SCAN DFPT Raman tensors and χ⁽²⁾ with their ground state (8 atoms, 4×4×4 k-mesh, 7×7×7 k-mesh for the density and further k-points of its own for the field's response): 26 min on 16 vCPUs (AMD EPYC)."]}}